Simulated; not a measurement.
{"formula": "Cu2MgSnSe4", "space_group": "I-4", "property": "electronic permittivity and Born charges", "method": {"name": "HSE06 perturbation theory, with the ions held, on the structure from r²SCAN", "program": "dft", "known_error": "In our tests of HSE06 on 19 crystals without moments, the electronic permittivity was typically 2% from the measured one, and at worst 35% too low."}, "notes": ["The structure's stability wasn't tested in HSE06.", "The remaining notes are on the crystal's structure and ground state.", "The ground state's two gaps alone don't show whether spin–orbit coupling has inverted the bands.", "r²SCAN puts Cu's and Ag's filled d levels too high, so such a compound's gap is typically 0.6 to 1.1 eV too narrow, and can close."], "caution": "Some of these results are doubtful; see the notes after them.", "structure": {"cell": {"a": 5.754, "c": 11.597}, "sites": [["Cu", "2a", 0, 0, 0], ["Cu", "2c", 0, 0.5, 0.25], ["Mg", "2b", 0, 0, 0.5], ["Sn", "2d", 0, 0.5, 0.75], ["Se", "8g", 0.2267, 0.25, 0.1239]], "relaxed_in": "r²SCAN", "starting_structure": "a calculated one from the Open Quantum Materials Database"}, "values": {"electronic_permittivity": null, "refractive_index": null, "principal_refractive_indices": null, "birefringence": null, "reflectance_below_the_gap": null, "electronic_polarisability_Å3_per_formula_unit": null, "electronic_permittivity_tensor": null, "born_charges_e": null}, "ground_state": {"method": "r²SCAN", "program": "dft", "energy_above_hull_meV_per_atom": 21, "magnetic_order": "none"}, "notes_on_the_results": {"notes": ["The numbers that follow are only as calculated, and are too unsure to count as results. The response to a field didn't converge with the k-points of our usual mesh, and no finer one was run. The DFT code puts the error of ε∞ at 0.47.", "Electronic permittivity ε∞, with the ions held: 7.95 in the plane of a and b and 7.76 along c, with a mean of 7.89. Well below the gap and above the vibrations, the mean gives a refractive index of 2.808, and the birefringence is 0.033, with the lower index for a field along c.", "Born charges in e, as means over directions: Cu1 +0.89, Cu2 +0.95, Mg +1.95 (principal values +1.82, +1.82 and +2.20), Sn +2.92, Se −1.68 (principal values −2.23, −1.58 and −1.22).", "Where the gap without exact exchange is narrow or closed, as it is here, HSE06's electronic permittivity can be far off.", "Spin–orbit coupling may invert the bands, and these values, which leave it out, could then be far off."]}, "run_times": {"this_property": ["HSE06 single point (8 atoms, 4×4×4 k-mesh): 18 s on 16 vCPUs (AMD EPYC).", "HSE06 DFPT permittivity and Born charges with their ground state (8 atoms, 4×4×4 k-mesh, 8×8×8 k-mesh for the field's response in a reduced basis, 3×3×3 k-mesh for the exact exchange in that response): 13 min on 32 vCPUs (AMD EPYC).", "Together these used 7.2 vCPU-hours."]}}